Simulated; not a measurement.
{"step": "Al(N(CH3)2)Cl2* → Al(N(CH3)2)Cl* + Cl*", "face": "CoAl(110)", "about": "Part of a network of reactions for the thermal atomic layer deposition of CoAl on itself. The slab was cut from the crystal at rev-vdW-DF2's lattice (a = 2.839 Å), and is 6.2 Å thick, with its lowest 50% of atoms held and Al and Co outermost. It's the face that NiAl and RhAl have lowest in rev-vdW-DF2, and its surface energy is 5% above that of CoAl's own lowest, (210), at the middle of the film's range of chemical potentials. In rev-vdW-DF2's tests of this slab with Cl, CO and an adatom, a finer k-mesh than the energies' moved an energy of adsorption by up to 0.02 eV (0.8%), a wider cell (where the site was the same) by 0.006 eV (0.3%), and more held layers by 0.04 eV (1.9%), where the percentages are of those energies' mean size. The clean slab has no moment in rev-vdW-DF2, but r²SCAN+rVV10 has a magnetic state that is 41 meV an atom lower, which isn't used.", "method": "Plane-wave PAW DFT in our DFT code. rev-vdW-DF2 made the structures and vibrations, from starts that learned potentials proposed, and r²SCAN+rVV10, optB88-vdW and RPBE are single points on those structures. optB88-vdW is close kin to rev-vdW-DF2, so their agreement shows little, and RPBE has no dispersion, so it binds large fragments too weakly. A star marks what is adsorbed. Each fragment is alone in its cell on a clean face, where a film that grows is crowded and rough. Energies are electronic, with no zero-point energy unless they say so. The slab is Al32Co32, with its lowest 32 atoms held, in a cell of 0.91 nm² by 22.5 Å, with a dipole correction. Its k-mesh is 2×2 shifted for structures and 3×3 shifted for energies, which are extrapolated from a Gaussian smearing of 0.2 eV. Each energy had a search for lower electronic states. rev-vdW-DF2's also tested for a magnet, and the other methods have spin only where it found one. Wavenumbers are with the slab held still, so by the reduced mass the stretch of a bond to one of its atoms is too low, by up to about half where that atom is much the lighter. Reactants and products are each at their lowest found, and apart, from runs that aren't among those timed here. Free molecules and solids were relaxed in rev-vdW-DF2 too, in cells and meshes of their own, and each method has one cutoff for them and the slab. Atoms count as bonded within 1.22 times the sum of their covalent radii plus 0.1 Å, and hollows of different stacking aren't told apart.", "search": "The learned potential PET-MAD began 18 scans and 40 guesses with the bonds half made, and refined the lowest, which it also tried at 24 other places. Another learned potential climbed from 32 copies of the lowest tops. DFT tried 2 of the lowest paths, and a lower one may exist. Moves between sites and conformers are taken to be faster than the step. One calculator jumped between all these structures, which is the likely cause of any warning on its trajectory's energy.", "known_errors": ["Against 15 barriers of small molecules on Ru, Rh, Ir and NiAl, derived from measurements (three are those of functionals that match molecular beams, one of them RPBE), the mean absolute error was 0.41 eV (46% of the mean size) in rev-vdW-DF2, 0.50 (55%) in r²SCAN+rVV10, 0.35 (39%) in optB88-vdW and 0.16 (18%) in RPBE. On average rev-vdW-DF2 put the 7 from the gas 0.56 eV (77%) too low, the 5 splittings on the surface 0.29 eV (31%) too low and the 3 recombinations 0.28 eV (22%) too high. In rev-vdW-DF2, 29 differences between them of over 0.2 eV (0.87 on average) were 58% off, and 86% had the right sign. So rev-vdW-DF2 missed our pass mark (0.2 eV and 25%, with differences under 50% off and 85% right in sign). RPBE met it. Trends between faces are barely tested. No measured case had a halogen, a precursor or a large ligand, or was on Mo or a silicide.", "In all 26 whole reactions that were checked against tabulated enthalpies (of metal halides, carbonyls and RuO₄), all four methods put the way from the gaseous precursor to the film too far uphill, by a mean 1.6 to 1.9 eV a molecule (47% to 57% of the mean size). Their spread doesn't show this error, and how it's shared among the steps is unknown.", "A random 162 steps were searched again on PET-MAD alone, about three times as hard and from another seed. In rev-vdW-DF2 its top was over 0.1 eV lower (about 14% of a typical barrier) in 24, and that much higher in 11. Only 10 of the lower ones were converged saddles that lead to the products, and those were at most 0.5 eV lower.", "As a test of the program alone, VASP made r²SCAN+rVV10 single points on the same structures for 1099 steps of smaller fragments without spin. Its barriers differed from our DFT code's by a mean 0.004 eV (0.6% of their mean size), and by at most 0.03."], "outcome": "The top is a saddle that was converged on DFT's forces, with a negative curvature along its mode. DFT relaxations from its two sides gave the structures before and after it. Those could stop at 0.05 eV/Å, so either may be a shelf and no true minimum.", "top_above_the_reactants_eV": {"rev-vdW-DF2": 0.04, "r²SCAN+rVV10": 0.05, "optB88-vdW": 0.06, "RPBE": 0.06, "range": "0.02 eV, of values near zero (0.02 eV without RPBE)"}, "top_above_the_free_molecule_eV": {"rev-vdW-DF2": -2.28, "r²SCAN+rVV10": -2.48, "optB88-vdW": -2.28, "RPBE": -0.88, "range": "1.60 eV, 81% of their mean size (0.20 eV without RPBE)", "signs": "agree"}, "reaction_energy_eV": {"rev-vdW-DF2": -0.26, "r²SCAN+rVV10": -0.28, "optB88-vdW": -0.2, "RPBE": -0.28, "range": "0.08 eV, 31% of their mean size (0.08 eV without RPBE)", "signs": "agree"}, "rates": {"about": "By transition-state theory, at kT/h over the highest in free energy of the top and the two sides, with no tunnelling, diffusion or count of equivalent paths. Where two fragments meet, a constant is per site, and is to be multiplied by both coverages. The adsorbate's atoms vibrate harmonically on a rigid slab, with imaginary modes and those under 50 cm⁻¹ raised to that, which understates the entropy of what is loosely bound.", "°C": [200, 300, 400], "forward": {"rev-vdW-DF2_zero_point_change_to_the_top_eV": -0.01, "rev-vdW-DF2_prefactor_over_the_top_at_300_°C_per_s": "3.6e+12", "log10_rate_constant_per_s": {"rev-vdW-DF2": [12.2, 12.3, 12.3], "r²SCAN+rVV10": [12.1, 12.2, 12.3], "optB88-vdW": [12.0, 12.1, 12.2], "RPBE": [12.0, 12.1, 12.2], "range": [0.2, 0.2, 0.1], "range_without_RPBE": [0.2, 0.2, 0.1]}}, "backward": {"rev-vdW-DF2_zero_point_change_to_the_top_eV": 0.0, "rev-vdW-DF2_prefactor_over_the_top_at_300_°C_per_s": "1.8e+12", "log10_rate_constant_per_s": {"rev-vdW-DF2": [9.0, 9.6, 10.0], "r²SCAN+rVV10": [8.7, 9.4, 9.8], "optB88-vdW": [9.4, 9.9, 10.3], "RPBE": [8.7, 9.3, 9.7], "range": [0.7, 0.6, 0.6], "range_without_RPBE": [0.7, 0.5, 0.5]}}, "from_the_gas": {"about": "Of an ideal gas that is trapped at every collision, and then either leaves or takes this step, on 15 sites a nm².", "collisions_per_site_and_s_at_10_Pa": [6800.0, 6200.0, 5700.0], "log10_chance_per_collision": {"rev-vdW-DF2": [0.0, 0.0, 0.0], "r²SCAN+rVV10": [0.0, 0.0, 0.0], "optB88-vdW": [0.0, 0.0, 0.0], "RPBE": [0.0, 0.0, -0.1], "range": [0.0, 0.0, 0.1], "range_without_RPBE": [0.0, 0.0, 0.0]}}}, "in_rev-vdW-DF2": {"apart": {"Al(N(CH3)2)Cl2*": "Al to 2 Al and 2 Co; N to 1 Al; Cl to 1 Co", "Al(N(CH3)2)Cl*": "Al to 2 Al and 2 Co; N to 1 Al", "Cl*": "Cl to 1 Al and 2 Co"}, "along_the_path": {"before": {"eV_against_the_top_on_the_structures_mesh": -0.05, "parting_Al1–Cl11_Å": 2.33, "bonded": "Al to 2 Al and 2 Co; N to 1 Al; Cl to 1 Co"}, "top": {"eV_against_the_top_on_the_structures_mesh": 0.0, "parting_Al1–Cl11_Å": 2.58, "bonded": "Al to 2 Al and 2 Co; N to 1 Al; Cl to 1 Al and 1 Co"}, "after": {"eV_against_the_top_on_the_structures_mesh": -0.24, "parting_Al1–Cl11_Å": 3.38, "bonded": "Al to 2 Al and 2 Co; N to 1 Al; Cl to 1 Al and 2 Co"}}, "at_the_top": {"bonds_to_the_slab_Å": {"Al1–Co(s)": [2.39, 2.68], "Al1–Al(s)": [2.7, 2.91], "N6–Al(s)": [2.07], "Cl11–Co(s)": [2.34], "Cl11–Al(s)": [2.61]}, "own_bonds_Å": {"Al1–N6": 1.93, "C2–N6": 1.48, "N6–C7": 1.48, "Al1–Cl11": 2.58, "Al1–Cl12": 2.14}, "bader_charge_e": -0.34, "bader_charges_e": {"Al1": 2.03, "C2": 0.29, "N6": -1.49, "C7": 0.3, "Cl11": -0.71, "Cl12": -0.81}, "work_function_eV": {"clean": 5.0, "with_it": 4.96}, "d_band_centre_of_the_bonded_atoms_when_clean_eV": -0.72, "largest_move_of_a_slab_atom_Å": 0.33, "wavenumbers_cm-1": "63i 54 65 91 93 121 138 168 184 197 225 238 268 286 358 431 490 537 887 1013 1071 1085 1130 1201 1382 1410 1413 1431 1433 1448 2901 2908 2964 2970 2976 3014", "structure_Å": "Al1 0.00 0.00 1.95; C2 1.39 -2.20 3.04; H3 0.50 -2.70 2.62; H4 2.25 -2.88 2.93; H5 1.20 -2.03 4.11; N6 1.66 -0.91 2.36; C7 2.76 -0.24 3.08; H8 3.03 0.71 2.61; H9 3.66 -0.89 3.08; H10 2.47 -0.04 4.13; Cl11 1.01 2.38 2.01; Cl12 -1.25 0.24 3.67; Al(s) -1.53 1.39 -0.09; Al(s) 1.88 -1.02 0.31; Co(s) -0.65 -0.90 -0.16; Co(s) 1.02 1.39 -0.10; Al(s) 0.10 3.72 -0.03"}}, "notes": ["No barrier was sought between the gas and its adsorbed state."], "run_times": ["a search for a fragment's poses with the learned potential PET-MAD (76 atoms): 536 s on 16 vCPUs (Intel Xeon).", "a search for a step's saddles with the learned potential PET-MAD (76 atoms): 895 s on 16 vCPUs (Intel Xeon).", "rev-vdW-DF2 search for a saddle and its ends in our DFT code, with the learned potential PET-MAD choosing the steps (76 atoms): 258 s on 16 vCPUs (AMD EPYC).", "rev-vdW-DF2 relaxation of a slab in our DFT code (64 atoms): 17 s on 16 vCPUs (AMD EPYC).", "rev-vdW-DF2 single point on a slab in our DFT code, with a search for lower electronic states, 3 runs (64 to 76 atoms): 11 to 905 s each on 16 vCPUs (AMD EPYC, Intel Xeon).", "r²SCAN+rVV10 single point on a slab in our DFT code, with a search for lower electronic states, 2 runs (64 to 76 atoms): 62 to 319 s each on 16 vCPUs (AMD EPYC, Intel Xeon).", "optB88-vdW single point on a slab in our DFT code, with a search for lower electronic states, 2 runs (64 to 76 atoms): 23 to 38 s each on 16 vCPUs (AMD EPYC).", "RPBE single point on a slab in our DFT code, with a search for lower electronic states, 2 runs (64 to 76 atoms): 15 to 27 s each on 16 vCPUs (AMD EPYC).", "searches for saddles and their ends with a learned potential, and not DFT (76 atoms): 14 s on one shared H100.", "rev-vdW-DF2 force constants of an adsorbate by finite differences in our DFT code, 2 runs (76 atoms): 349 to 1,168 s each on 16 vCPUs (AMD EPYC, Intel Xeon)."]}